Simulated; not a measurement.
{"formula": "Cs2Ac2ZrSe6", "space_group": "C2/m", "property": "electric field gradients and quadrupole couplings", "method": {"name": "r²SCAN+rVV10", "program": "dft", "known_error": "In our tests on 74 crystals, 83 quadrupole couplings of various elements lay typically 10% from the measured ones, and within 25% four times in five, though small ones can be far off."}, "notes": ["The gradients are for atoms at rest. Vzz is the tensor's principal value of largest size. A coupling is the size of eQVzz/h, for the isotope's tabulated quadrupole moment Q (Stone, IAEA, INDC(NDS)-0833, 2021). A site's number counts its element's sites in the structure's order.", "We haven't compared a gradient at Ac with measurement, so the known error doesn't cover it.", "The values leave out spin–orbit coupling.", "The remaining notes are on the crystal's structure and ground state.", "The gap in r²SCAN+rVV10 is typically 20 to 30% too narrow, by our tests.", "With spin–orbit coupling a gap in r²SCAN+rVV10 is usually too narrow, so it needn't be nearer the real one than the gap without."], "caution": "Some of these results are doubtful; see the notes after them.", "structure": {"cell": {"a": 7.598, "b": 12.943, "c": 8.81, "beta": 107.26}, "sites": [["Cs", "4g", 0, 0.174, 0], ["Ac", "4h", 0, 0.334, 0.5], ["Zr", "2c", 0, 0, 0.5], ["Se", "4i", 0.2288, 0, 0.3124], ["Se", "8j", 0.2149, 0.149, 0.6884]], "relaxed_in": "r²SCAN+rVV10", "starting_structure": "a calculated one from the Alexandria database"}, "values": {"sites": {"Cs": {"Vzz_1e21_V_per_m2": -9.06, "asymmetry": 0.28, "Vzz_axis": "at 46° to its shortest bond (to Se)", "isotope": "133Cs", "quadrupole_coupling_size_MHz": 0.751, "highest_NQR_line_MHz": 0.16}, "Ac": {"Vzz_1e21_V_per_m2": 13.1, "asymmetry": 0.08}, "Zr": {"Vzz_1e21_V_per_m2": -0.87, "asymmetry": 0.91, "isotope": "91Zr", "quadrupole_coupling_size_MHz": 3.71, "highest_NQR_line_MHz": 0.995}, "Se1": {"Vzz_1e21_V_per_m2": 4.66, "asymmetry": 0.17}, "Se2": {"Vzz_1e21_V_per_m2": 5.45, "asymmetry": 0.12}}}, "ground_state": {"method": "r²SCAN+rVV10", "program": "dft", "energy_above_hull_meV_per_atom": 68, "magnetic_order": "none"}, "notes_on_the_results": {"notes": ["Where the asymmetry is near 1, Vzz's sign and axis say little."]}, "run_times": {"this_property": ["r²SCAN+rVV10 single point with electric field gradients (11 atoms, 100 k-points): 20 s on 16 vCPUs (Intel Xeon)."]}}